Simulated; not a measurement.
{"formula": "Sr3Te2S", "space_group": "P-3m1", "property": "electric field gradients and quadrupole couplings", "method": {"name": "r²SCAN+rVV10", "program": "dft", "known_error": "In our tests on 74 crystals, 83 quadrupole couplings of various elements lay typically 10% from the measured ones, and within 25% four times in five, though small ones can be far off."}, "notes": ["The gradients are for atoms at rest. Vzz is the tensor's principal value of largest size. A coupling is the size of eQVzz/h, for the isotope's tabulated quadrupole moment Q (Stone, IAEA, INDC(NDS)-0833, 2021). A site's number counts its element's sites in the structure's order.", "Spin–orbit coupling is left out, which can move the gradients at and beside Te. In our tests it moved some heavy elements' by next to nothing, and Bi's in Bi₂Se₃ by over half.", "The remaining notes are on the crystal's structure and ground state.", "The gap in r²SCAN+rVV10 is typically 20 to 30% too narrow, by our tests.", "With spin–orbit coupling a gap in r²SCAN+rVV10 is usually too narrow, so it needn't be nearer the real one than the gap without."], "values": {"sites": {"Sr1": {"Vzz_1e21_V_per_m2": -0.95, "asymmetry": 0.0, "isotope": "87Sr", "quadrupole_coupling_size_MHz": 6.99, "highest_NQR_line_MHz": 1.16}, "Sr2": {"Vzz_1e21_V_per_m2": 0.9, "asymmetry": 0.0, "isotope": "87Sr", "quadrupole_coupling_size_MHz": 6.66, "highest_NQR_line_MHz": 1.11}, "Te": {"Vzz_1e21_V_per_m2": 4.19, "asymmetry": 0.0}, "S": {"Vzz_1e21_V_per_m2": -1.87, "asymmetry": 0.0, "Vzz_axis": "along c", "isotope": "33S", "quadrupole_coupling_size_MHz": 3.13, "highest_NQR_line_MHz": 1.57}}}, "structure": {"cell": {"a": 4.55, "c": 11.216}, "sites": [["Sr", "1a", 0, 0, 0], ["Sr", "2d", "1/3", "2/3", 0.3537], ["Te", "2d", "1/3", "2/3", 0.8233], ["S", "1b", 0, 0, 0.5]], "relaxed_in": "r²SCAN+rVV10", "starting_structure": "a calculated one from the Open Quantum Materials Database"}, "ground_state": {"method": "r²SCAN+rVV10", "program": "dft", "energy_above_hull_meV_per_atom": 37, "magnetic_order": "none"}, "notes_on_the_results": {"notes": ["By Löwdin's projections, S's p orbital along the axis of Vzz holds 1.65 electrons, and the two across it 1.61 each on average. These counts move charge from anions to cations, so they compare only between sites with like neighbours, and to about 0.03 electron. In our tests an imbalance of under 0.2 electron followed the gradient poorly."]}, "run_times": {"this_property": ["r²SCAN+rVV10 single point with electric field gradients (6 atoms, 243 k-points): 10 s on 4 vCPUs (AMD EPYC).", "r²SCAN+rVV10 single point (6 atoms, 243 k-points): 13 s on 4 vCPUs (AMD EPYC).", "Together these used 92 vCPU-seconds."]}}